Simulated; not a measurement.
{"formula": "BaLa2In2Se7", "space_group": "Pbam", "property": "relaxed structure and ground state", "method": {"name": "RPBE", "program": "dft", "in_general": "The crystal is relaxed with density functional theory in a plane-wave PAW code, using RPBE, a GGA functional, with spin. DFT starts from a learned potential's guess (PET-MAD or PET-OMat) where that lies near the starting structure, and from the starting structure too where the guess goes far. A few collinear magnetic orders are tried wherever a moment survives, and the relaxation keeps the starting symmetry unless such an order lowers it. All this is at 0 K, for perfectly ordered crystals, without zero-point energy, spin–orbit coupling, a Hubbard U or long-range dispersion forces."}, "structure": {"cell": {"a": 12.483, "b": 13.297, "c": 4.278}, "sites": [["Ba", "2a", 0, 0, 0], ["La", "4g", 0.116, 0.3584, 0], ["In", "4h", 0.214, 0.622, 0.5], ["Se", "2d", 0, 0.5, 0.5], ["Se", "4g", 0.1398, 0.7157, 0], ["Se", "4h", 0.082, 0.1965, 0.5], ["Se", "4h", 0.2138, 0.9365, 0.5]], "relaxed_in": "RPBE", "starting_structure": "a calculated one from the Open Quantum Materials Database", "before_relaxation": {"space_group": "Pbam", "cell": {"a": 12.231, "b": 13.044, "c": 4.237}, "sites": [["Ba", "2a", 0, 0, 0], ["La", "4g", 0.117, 0.3579, 0], ["In", "4h", 0.215, 0.6214, 0.5], ["Se", "2d", 0, 0.5, 0.5], ["Se", "4g", 0.1415, 0.7184, 0], ["Se", "4h", 0.0779, 0.1959, 0.5], ["Se", "4h", 0.2113, 0.9338, 0.5]]}}, "values": {"volume_Å3_per_atom": 29.59, "density_g_per_cm3": 5.6, "formation_energy_eV_per_atom": -1.384, "band_gap_eV": 0.9, "least_direct_gap_eV": 0.9, "magnetic_order": "none"}, "notes_on_the_results": {"notes": ["Relaxed BaLa₂In₂Se₇: space group Pbam, 24 atoms in the primitive cell, 29.59 Å³ per atom, 5.60 g/cm³", "Neighbours: Ba has 10 Se (4 at 3.52, 4 at 3.53 and 2 at 4.16 Å). La has 8 Se at 3.06 to 3.59 Å. In has 5 Se (4 at 2.63 to 2.73 and 1 at 3.13 Å). Se1 has 2 In at 3.13 Å and 4 La at 3.20 Å. Se2 has 2 In at 2.64 Å (108° apart), 2 La at 3.34 and 3.59 Å and 1 Ba at 4.16 Å. Se3 and Se4 have 1 In at 2.63 to 2.73 Å, 2 La at 3.06 to 3.19 Å and 2 Ba at 3.52 to 3.53 Å.", "Formation energy: −1.384 eV per atom, from bcc Ba (space group Im-3m), double hcp La (space group P6_3/mmc), tetragonal In (space group I4/mmm) and trigonal Se (space group P3_121).", "Magnetism: no moments survive from a start with parallel spins.", "Band gap (RPBE): 0.90 eV, direct, at Γ."]}, "run_times": {"this_calculation": ["The learned potential PET-MAD, first guess at the structure, which DFT may not use (24 atoms): 11 s on 4 vCPUs (AMD EPYC).", "RPBE single point, 3 runs (24 atoms): from 72 s (81 k-points) to 86 s (64 k-points) on 4 vCPUs (Intel Xeon), summing to 3.9 min.", "RPBE relaxation (24 atoms, 32 k-points, 8 steps): 23 s on 16 vCPUs (AMD EPYC).", "RPBE single point with band energies (24 atoms, 32 k-points, bands at 70 k-points): 30 s on 16 vCPUs (AMD EPYC).", "RPBE single point with band energies (24 atoms, 32 k-points, bands at 4 k-points): 48 s on 4 vCPUs (Intel Xeon).", "Together these used 34 vCPU-minutes."]}}